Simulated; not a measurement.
{"what": "One H atom of 25 eV hits bare Si₀.₅Ge₀.₅(100), with buckled dimers (p(2×2)), along the normal, as an ion from a plasma would", "aimed_at": "a point 0.1 Å from the highest Si atom", "series": "Other records change one of the energy, the projectile, the angle, the aim and the surface.", "method": "Born–Oppenheimer dynamics on r²SCAN forces from plane-wave PAW DFT in VASP, at a cutoff of 400 eV, with the PAW files Si_GW, Ge_d and H_GW, the Γ point, Gaussian smearing of 0.08 eV and no dipole correction. Our script moved the atoms by velocity Verlet, with a varying time step. The slab was relaxed in r²SCAN, to forces of 0.04 eV/Å, and starts at rest, with no thermal or zero-point motion. The H arrives as a neutral atom with 25 eV far from the surface, and stands for an ion that has been neutralised on its way in. It starts spin-polarised, and the total spin is free to change. The atoms at the slab's back are on weak springs, with friction and a mass of at least 16 daltons, so that they take up the shock as a deep solid would. Atoms over 6.3 Å to the side of the first contact have a weaker friction, which takes up what would have spread sideways, unless the projectile has touched them or they're off their sites. Spin-polarised states are tried as atoms come loose. They're also tried every 70 steps while a bond is broken. If a trial's state is lower, and the atom or group that gains the moment is loose, that gets the difference back as motion, having been pulled back by too high a state. Otherwise the difference is lost. Whatever comes clear of the slab is taken out of the cell, and its energy is corrected for the rest of its way by calculating it and the slab apart. The run ends 60 fs after the last atom had 1 eV or was on its way out, or at a limit of time or steps. It goes on for up to 510 fs after the hardest collision while a halogen, or a projectile heavier than He, is driven in and most of the energy is potential, since it may then rebound. If a bond has changed, an atom other than H is over 2 Å from its place, or the slab has gained or lost an atom, it's then relaxed with its back held, which is a sudden quench.", "surface": "The slab was cut from the bulk crystal, with 7 atomic layers and an H-capped back. The lowest 2 layers and their H are held. The alloy is one random arrangement, with each layer half Ge and every dimer Si–Ge, whereas Ge gathers at a real face. For this impact it was repeated sideways, to 2 times the area. The cell is Ge₅₆Si₅₆H₃₂, over 245 Å², and 9.5 Å thick. Here only 64 atoms count as its back, and the rest are free.", "known_errors": "This is one trajectory, and no yield or mean. The first collision changes smoothly with the aim and the energy, but what leaves and what damage stays can change wholly with a shift of a few tenths of an Å, as a real surface's vibrations would bring. The surface is undamaged, where one under a plasma is soon disordered. The electrons stay in their ground state, so an ion's neutralisation energy and any heating of the electrons are left out. Along the part of its path that lies no more than 1 Å outside the slab, Lindhard and Scharff's formula puts the projectile's loss to them at 0.5 eV (2% of its energy), which is only a rough guide for so slow an atom. The usual cells' sizes and frictions were tested with the learned potential NEP89 and a ZBL repulsion, on 780 impacts of Ar at 25 to 75 eV on 13 surfaces, against cells of about 800 to 1,500 atoms, which for the amorphous ones were wider but no deeper. The projectile's fate was the same in 97%, and the energy that it kept differed by a mean 0.4% of the impact's. Where either cell lost an atom off its top, both lost as many in about 70%. The counts of broken bonds differed by 28% of their mean. This sort of impact hasn't been checked against measurements.", "depths": "Depths count down from the host's top, which is the highest atom of its own elements in the slab at rest, outside any loose molecule, and are negative above that. Bonds are judged by distance.", "first_atoms_near_the_line_of_flight_in_r²SCAN": [{"atom": "Si", "depth_Å": 0.92, "off_the_line_by_Å": 0.1, "bonded_to": "3 Ge", "its_shortest_bond_Å": 2.34, "Bader_charge_e": 0.25}, {"atom": "Ge", "depth_Å": 3.13, "off_the_line_by_Å": 1.97, "bonded_to": "2 Ge and 2 Si", "its_shortest_bond_Å": 2.39, "Bader_charge_e": -0.26}, {"atom": "Ge", "depth_Å": 4.58, "off_the_line_by_Å": 0.99, "bonded_to": "1 Ge and 3 Si", "its_shortest_bond_Å": 2.37, "Bader_charge_e": -0.37}, {"atom": "Si", "depth_Å": 5.85, "off_the_line_by_Å": 1.08, "bonded_to": "2 Ge and 2 Si", "its_shortest_bond_Å": 2.36, "Bader_charge_e": 0.24}], "outcome_in_r²SCAN": "The H is reflected, and keeps 22.07 eV (88.3% of its energy). Nothing else leaves within 97 fs. No bond is left broken or new.", "the_trajectory_in_r²SCAN": {"fs": 97, "steps": 96, "the_projectile's_greatest_depth_Å": 0.28, "its_closest_approaches_Å": {"Ge": 2.34, "Si": 0.67}, "what_came_clear": [{"what": "H", "through": "the top", "clear_after_fs": 8, "kinetic_energy_far_away_eV": 22.07, "degrees_from_the_normal": 25, "turned_by_degrees": 155, "cost_of_the_rest_of_its_way_when_taken_out_eV": 0.08}], "greatest_kinetic_energy_of_one_of_the_slab's_atoms_eV": {"Si": {"in_the_trajectory": 3.03, "from_a_head-on_collision_of_two_free_atoms": 3.34}, "Ge": {"in_the_trajectory": 0.4, "from_a_head-on_collision_of_two_free_atoms": 1.35}}, "where_the_energy_is_at_the_end_eV": {"the_motion_of_all_that_left": 22.07, "the_motion_of_all_that_stayed": 0.98, "potential_energy": 1.9, "taken_up_by_friction": 0.02, "lost_by_the_total's_error": 0.03}, "some_steps": {"columns": ["fs", "the projectile's depth, Å", "its kinetic energy, eV", "its nearest atom, Å", "the slab's kinetic energy, eV", "the potential energy, eV"], "rows": [[0.1, -2.11, 25.14, "Si 3.03", 0.0, -0.14], [1.0, -1.48, 25.47, "Si 2.40", 0.0, -0.47], [1.9, -0.85, 26.47, "Si 1.77", 0.0, -1.49], [2.8, -0.22, 24.69, "Si 1.14", 0.0, 0.24], [3.9, 0.28, 0.72, "Si 0.67", 0.82, 23.67], [4.5, 0.15, 12.69, "Si 0.83", 2.3, 9.91], [5.5, -0.44, 23.64, "Si 1.52", 3.03, -1.71], [6.4, -1.01, 22.71, "Si 2.19", 2.92, -0.65], [7.4, -1.58, 22.24, "Si 2.86", 2.85, -0.11], [48.8, null, null, null, 0.79, 2.11], [90.8, null, null, null, 0.92, 1.97]]}}, "starting_structure": {"about": "36 atoms at and beneath the first contact, relaxed in r²SCAN. All places are in Cartesian Å, with x and y from the aim, and z from the host's top. The line of flight crosses x = y = 0 at z = -0.92.", "cell": [[11.067, 11.067, 0.0], [-11.067, 11.067, 0.0], [0.0, 0.0, 23.5]], "r²SCAN_gap_on_these_k-points_eV": 0.59, "atoms": ["Ge -2.56 -3.03 0.00", "Ge 3.64 -4.28 -0.01", "Ge 3.01 2.54 -0.06", "Ge -1.90 1.37 -0.07", "Si -0.09 -0.03 -0.92", "Si -4.35 -1.63 -0.95", "Si 1.18 3.90 -0.97", "Ge 4.56 -2.44 -1.45", "Ge -3.45 -4.87 -1.46", "Ge 2.07 0.69 -1.48", "Si -0.90 3.07 -1.54", "Ge -0.86 -2.14 -1.72", "Si -3.52 0.41 -1.74", "Si 2.01 -5.14 -1.75", "Si 2.01 5.93 -1.75", "Si 4.66 3.40 -1.75", "Ge -2.16 4.63 -2.89", "Ge 3.28 -0.92 -2.92", "Si -4.97 1.90 -2.92", "Si 0.60 -3.65 -2.97", "Ge 0.55 1.89 -3.13", "Si -2.23 -0.88 -3.23", "Si 3.32 4.64 -3.23", "Si -0.78 -5.03 -4.30", "Ge 4.73 0.49 -4.31", "Ge -3.61 3.27 -4.38", "Si 1.91 -2.27 -4.41", "Si -3.57 -2.28 -4.48", "Si 1.96 3.26 -4.49", "Ge -0.85 0.50 -4.58", "Ge -2.17 -3.69 -5.75", "Ge 3.32 1.85 -5.80", "Si 0.61 -0.89 -5.85", "Si -2.25 1.91 -5.87", "Si 1.94 0.51 -7.20", "Ge -0.82 -2.26 -7.20"]}, "run_times": ["r²SCAN relaxation in VASP (144 atoms): 4,425 s on 32 vCPUs (AMD EPYC).", "single points of a free atom or molecule in VASP, in several spin states (r²SCAN) (1 atoms): 30 s on 16 vCPUs (AMD EPYC).", "a leg of a r²SCAN trajectory in VASP, 3 runs (145 atoms): 3,726 to 7,432 s each on 32 vCPUs (AMD EPYC).", "single points in VASP (r²SCAN, r²SCAN+rVV10, PBEsol, RPBE), 2 runs (144 to 145 atoms): 1,362 to 1,728 s each on 32 vCPUs (Intel Xeon).", "single points of a free atom or molecule in VASP, in several spin states (r²SCAN, r²SCAN+rVV10, PBEsol, RPBE) (1 atoms): 65 s on 16 vCPUs (AMD EPYC).", "r²SCAN relaxation in VASP, after an impact (144 atoms): 1,214 s on 32 vCPUs (AMD EPYC).", "r²SCAN single point in VASP, with Bader's charges by critic2 (144 atoms): 305 s on 32 vCPUs (AMD EPYC)."]}